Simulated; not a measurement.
{"formula": "CuAlS0.214Se1.786", "space_group": "I-42d", "property": "random alloy", "of": {"alloy": "CuAl(S1-xSex)2", "x": 0.893}, "method": {"name": "r²SCAN on a special quasirandom cell of 112 atoms, at 0 K and without the entropy of mixing; the gap is HSE06's without spin–orbit coupling, self-consistent on one k-point, plus what a dense mesh adds in the end members, and with degenerate band edges averaged", "program": "The DFT code, and icet 4.0 for the arrangement", "known_error": "In our tests on 14 alloys of tetrahedral semiconductors, the gap (with spin–orbit coupling, where that was calculated) was on average 0.2 eV narrower than the measured one (mostly at low temperature); outside the nitrides the bowing was on average 0.1 eV off, and usually too small; and six alloys' interaction parameters lay on average 0.03 eV from those fitted to phase diagrams, usually above."}, "notes": ["The gap with spin–orbit coupling is HSE06's, less the 0.02 eV that the coupling takes from the end members' gaps in r²SCAN, in proportion.", "The distances are means over each shared site's 4 nearest atoms.", "The formation energy is relative to fcc Cu, fcc Al, trigonal Se and orthorhombic S₈.", "Our list of phases has no other structure of this formula, so none was compared."], "structure": {"cell": {"a": 5.562, "c": 10.983}, "sites": [["Cu", "4a", 0, 0, 0], ["Al", "4b", 0, 0, 0.5], [{"S": 0.107, "Se": 0.893}, "8d", 0.253, 0.25, 0.125]], "relaxed_in": "r²SCAN", "starting_structure": "one between the relaxed CuAlS2 and CuAlSe2, both begun in the structure of CuAlS2, which is a measured one from the Crystallography Open Database"}, "values": {"band_gap_eV": 2.36, "band_gap_with_spin_orbit_eV": 2.34, "gap_type": "direct", "valence_top_at": "Γ", "conduction_bottom_at": "Γ", "bowing_at_this_x_eV": 0.17, "end_members_gaps_in_this_structure_eV": {"CuAlS2": 3.16, "CuAlSe2": 2.28}, "mixing_energy_meV_per_atom": 2.9, "interaction_parameter_eV_per_shared_site": 0.061, "formation_energy_eV_per_atom": -0.774, "density_g_per_cm3": 4.66, "volume_Å3_per_atom": 21.24, "volume_above_vegards_law_percent": 0.0, "mean_nearest_neighbour_distances_Å": {"Cu–S": 2.3, "Cu–Se": 2.42, "Al–S": 2.29, "Al–Se": 2.4}}, "ground_state": {"method": "r²SCAN", "program": "dft", "energy_above_hull_meV_per_atom": 3}, "notes_on_the_results": {"notes": ["The structure is the supercell's average, in CuAlS2's symmetry, and the atoms lie up to 0.19 Å from its sites. A learned potential took the relaxation's first steps, and DFT finished it."]}, "run_times": {"this_property": ["r²SCAN single point, 6 runs (8 atoms): from 9 s (75 k-points, spin-polarised) to 15 s (112 k-points) on 4 vCPUs (AMD EPYC), summing to 65 s.", "r²SCAN relaxation, 2 runs (8 atoms, 75 k-points, 4 steps): 9 to 10 s each on 4 vCPUs (AMD EPYC).", "r²SCAN relaxation (112 atoms, 2×2×2 k-mesh, 4 steps): 3.0 min on 16 vCPUs (AMD EPYC).", "r²SCAN single point with band energies, 6 runs (8 atoms): from 5 s (14 k-points, bands at 2 k-points) to 11 s (75 k-points, bands at 38 k-points) on 4 vCPUs (AMD EPYC), summing to 49 s.", "r²SCAN single point with band energies (112 atoms, 1 k-point, bands at 1 k-point): 27 s on 16 vCPUs (AMD EPYC).", "The learned potential PET-MAD, first guess at the structure, which DFT may not use (8 atoms): 13 s on 4 vCPUs (AMD EPYC).", "The learned potential PET-MAD, relaxations of the shaken end members, with the choice of their supercell (112 atoms): 81 s on 4 vCPUs (AMD EPYC).", "HSE06 single point with band energies, 4 runs (8 atoms, bands at 2 k-points): from 13 s (75 k-points) to 34 s (5×5×5 k-mesh) on 16 vCPUs (AMD EPYC), summing to 79 s.", "icet and the learned potential PET-MAD, search for a special quasirandom structure, and its relaxation to start DFT from (112 atoms): 42 s on 4 vCPUs (Intel Xeon).", "r²SCAN+SOC single point with band energies, 2 runs (8 atoms, 14 k-points, bands at 2 k-points): 12 to 18 s each on 4 vCPUs (AMD EPYC).", "HSE06 single point with unfolded bands (112 atoms, 1 k-point, bands at 1 k-point): 21 min on 32 vCPUs (AMD EPYC).", "Together these used 13 vCPU-hours.", "Its runs, timed or not, include those on its pure end members."]}}